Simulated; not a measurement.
{"formula": "SrTiO3", "space_group": "R-3c", "property": "band gap", "method": {"name": "HSE06, without phonons or spin–orbit coupling, but for the values that name the coupling", "program": "dft", "known_error": "In our tests on 25 oxides of early transition metals to which it gave 2 to 4 eV, HSE06 missed the measured gap, mostly an edge of absorption, by 0.4 eV on average, and was usually too wide."}, "structure": {"cell": {"a": 5.526, "c": 13.518}, "sites": [["Sr", "6a", 0, 0, 0.25], ["Ti", "6b", 0, 0, 0], ["O", "18e", 0.4815, 0, 0.25]], "relaxed_in": "r²SCAN", "starting_structure": "a calculated one from the Open Quantum Materials Database"}, "values": {"band_gap_eV": 3.4, "gap_type": "direct", "valence_top_at": "Γ", "conduction_bottom_at": "Γ", "least_direct_gap_eV": 3.4, "band_gap_with_spin_orbit_eV": 3.39}, "measured": ["The measured band gap is 3.25 eV, at an unstated temperature, for the crystal whose published structure has space group Pm-3m (quoted by Ricca and Aschauer, arXiv:2202.01073, 2022).", "The measured least direct gap is 3.77 eV, at 300 K, by spectroscopic ellipsometry, on a single crystal, for the crystal whose published structure has space group Pm-3m (Rössle et al., arXiv:1309.1245, 2013).", "A measured gap includes the effects of vibrations and of spin–orbit coupling, which usually narrow it, and an optical one is lower again by the exciton's binding. Where the gap is indirect, a value that isn't said to be direct or indirect may be the lowest direct gap.", "Measured on SrTiO3 (Pm-3m): band gap 3.2 eV (powder, photoelectrochemical photocurrent spectrum).", "Measured on SrTiO3 (cubic perovskite, Pm-3m): band gap 3.2 eV.", "Measured on SrTiO3 (cubic perovskite, Pm-3m): smallest direct gap 3.75 eV (Γ-Γ).", "Measured on SrTiO3 (Pm-3m): smallest direct gap 3.74 eV (photoelectrolysis quantum efficiency).", "Measured on SrTiO3 (cubic perovskite): smallest direct gap 3.75 eV (Γ-Γ)."], "ground_state": {"method": "r²SCAN", "program": "dft", "energy_above_hull_meV_per_atom": 0, "band_gap_eV": 2.32, "magnetic_order": "none"}, "notes_on_the_results": {"notes": ["The gap with spin–orbit coupling is HSE06's, less the 0.01 eV that the coupling takes from the gap in r²SCAN on this structure."]}, "run_times": {"this_property": ["HSE06 single point (10 atoms, 4×4×4 k-mesh): 8 s on 16 vCPUs (AMD EPYC).", "r²SCAN+SOC single point with band energies (10 atoms, 4×4×4 k-mesh, with a search for the band edges over many further k-points): 5 s on 16 vCPUs (AMD EPYC).", "Together these used 3.5 vCPU-minutes.", "Of these, the runs added for a study of the band edges with spin–orbit coupling (methods run: r²SCAN+SOC) used 80 vCPU-seconds.", "A calculation may also rest on runs that weren't added for it."]}}